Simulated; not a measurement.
{"formula": "KClO3", "space_group": "Pnma", "property": "spin–orbit splittings at the band edges", "method": {"name": "r²SCAN with spin–orbit coupling", "program": "dft", "known_error": "In our tests on 11 semiconductors with no atom heavier than tellurium, r²SCAN's split-off energies were typically 5% under the measured ones (in Carrier and Wei, arXiv:cond-mat/0403409), while its gaps are usually too narrow, and its spin splittings have had only one test against measurement (Sakano et al., arXiv:1205.3005)."}, "notes": ["The bands, and so the gap, were made self-consistent with spin–orbit coupling, with no atom moved.", "The crystal has an inversion, which with time reversal keeps every level twofold, so no band's spins are split.", "Coordinates of k are in the reciprocal axes of the conventional cell.", "The remaining notes are on the crystal's structure and ground state.", "The gap in r²SCAN is typically 20 to 30% too narrow, by our tests."], "structure": {"cell": {"a": 13.143, "b": 5.571, "c": 4.654}, "sites": [["K", "4c", 0.1447, 0.25, 0.0177], ["Cl", "4c", 0.4129, 0.25, 0.9738], ["O", "4c", 0.4409, 0.25, 0.6631], ["O", "8d", 0.1527, 0.5351, 0.5212]], "relaxed_in": "r²SCAN", "starting_structure": "a calculated one from the Materials Project"}, "values": {"r²SCAN_gap_without_the_coupling_eV": 6.09, "r²SCAN_gap_with_the_coupling_eV": 6.09, "valence_top_at": "near k = (0.04, 0.46, 0.46)", "conduction_bottom_at": "near k = (0.02, 0.31, 0.46)", "valence_spin_splitting_meV": 0, "valence_spin_splitting_coefficient_α_eV_Å": 0, "conduction_spin_splitting_meV": 0, "conduction_spin_splitting_coefficient_α_eV_Å": 0}, "measured": ["Measured on KClO3 (P21/m): band gap 8.0 eV (reflection and photoemission yield spectra)."], "ground_state": {"method": "r²SCAN", "program": "dft", "energy_above_hull_meV_per_atom": 105, "magnetic_order": "none"}, "notes_on_the_results": {"notes": ["Without the coupling, neither edge is a threefold level that lies clear of the other bands, so no split-off energy is given."]}, "run_times": {"this_property": ["r²SCAN+SOC single point with band energies (20 atoms, 24 k-points, with a search for the band edges over many further k-points): 16 s on 16 vCPUs (AMD EPYC)."]}}